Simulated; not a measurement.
{"formula": "HfB2O5", "space_group": "P2_1/c", "property": "the elastic constants, and the bulk, shear and Young's moduli, in HSE06", "method": {"name": "small strains in HSE06, starting from the crystal as relaxed in HSE06", "program": "dft", "run_in": "HSE06", "as_run": ["The DFT code strained the relaxed crystal in HSE06. Its stresses are corrected for a coarse k-mesh by runs of r²SCAN."], "in_general": "The crystal is relaxed in HSE06, with D3 dispersion if its ground state is in HSE06+D3 or has layers, chains or molecules, and strained slightly along each independent direction, in its magnetic order. Each cell's atoms are relaxed on a coarse k-mesh, and r²SCAN's change of stress on a fine one corrects for that, except in magnetic, correlated or nearly gapless insulators. The moduli are Hill's means at 0 K. The DFT code relaxes the crystal and each strained cell's atoms, and gives the stresses. Our own scripts combine them and fit the constants."}, "notes": ["The DFT code strained the relaxed crystal in HSE06. Its stresses are corrected for a coarse k-mesh by runs of r²SCAN."], "structure": {"cell": {"a": 4.386, "b": 6.895, "c": 8.96, "beta": 90.65}, "sites": [["Hf", "4e", 0.0008, 0.1123, 0.1708], ["B", "4e", 0.4654, 0.0875, 0.667], ["B", "4e", 0.4718, 0.7296, 0.5763], ["O", "4e", 0.2125, 0.5908, 0.82], ["O", "4e", 0.2301, 0.598, 0.5323], ["O", "4e", 0.3072, 0.1549, 0.8084], ["O", "4e", 0.3308, 0.6039, 0.1503], ["O", "4e", 0.3493, 0.2223, 0.5553]], "relaxed_in": "HSE06", "starting_structure": "a calculated one from the Materials Project"}, "values": {"bulk_modulus_in_HSE06_in_GPa": 240, "shear_modulus_in_HSE06_in_GPa": 147, "Young's_modulus_in_HSE06_in_GPa": 367}, "notes_on_the_results": {"notes": ["Elastic constants in GPa (atoms relaxed under strains of about 1%, x along a and y in the plane of a and b): C₁₁ = 421, C₁₂ = 146, C₁₃ = 110, C₂₂ = 473, C₂₃ = 157, C₃₃ = 463, C₄₄ = 160, C₅₅ = 137, C₆₆ = 132, C₁₅ = −29.1, C₂₅ = −1.8, C₃₅ = −28.7, C₄₆ = −10.5.", "A polycrystal, by Hill's mean: bulk modulus 240 GPa, shear modulus 147 GPa, Young's modulus 367 GPa, Poisson's ratio 0.25.", "Held at HSE06's lattice and not its own, and with its atoms relaxed, r²SCAN gives a bulk modulus of 242 GPa and a shear modulus of 148 GPa."]}, "run_times": {"this_calculation": ["r²SCAN relaxation in a fixed cell for the elastic constants, 9 runs (32 atoms, 72 k-points): from 16 s to 48 s (both of those: 5 steps) on 16 vCPUs, summing to 4.3 min.", "HSE06 relaxation in a fixed cell for the elastic constants, 8 runs (32 atoms, 18 k-points): from 19 s (3 steps) to 54 s (4 steps) on 16 vCPUs, summing to 4.3 min.", "r²SCAN single point for the elastic constants, 8 runs (32 atoms, 18 k-points): 7 to 8 s each on 4 vCPUs (AMD EPYC), summing to 60 s.", "r²SCAN single point for the elastic constants, 8 runs (32 atoms, 72 k-points): 6 to 14 s each on 16 vCPUs, summing to 79 s.", "Together these used 2.7 vCPU-hours."]}}